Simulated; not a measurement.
{"formula": "Cr2Ir", "space_group": "Fd-3m", "property": "relaxed structure and formation energy", "method": {"name": "r²SCAN", "program": "dft", "known_error": "On alloys and other crystals with few anions or none in our tests, it missed measured formation enthalpies by 0.05 eV per atom and volumes by 1.5% on average. Its competing phases and elements may have used any of our builds. Put on one zero, their energies agreed within 0.13 meV per atom in nine of ten, but about one magnetic run in fifty ended in another state."}, "notes": ["A learned potential took the relaxation's first steps, and DFT finished it. No distortion of lower symmetry was looked for, except any that an order of spins or orbitals brings, so the crystal may be unstable against one.", "The values with spin–orbit coupling rest on a further run, with no atom moved. All the others leave it out.", "The hull is built from a list of measured and predicted phases of these elements, in the same method. Most of those were relaxed by a learned potential and then loosely by DFT, which in a few left the potential's cell as it was.", "In our tests the cohesive energies of 22 transition metals missed by 0.4 eV per atom on average, and a compound carries its elements' errors in proportion.", "The states at the Fermi level are averaged over about 0.1 eV.", "The formation energy is relative to antiferromagnetic bcc Cr and fcc Ir.", "Our list of phases has no other structure of this formula, so none was compared.", "r²SCAN puts the magnetic metals Cr, Fe and Co too low in energy beside many of their compounds, so one that has been made can seem unstable, most of all where that element is among its competing phases. In our tests, the formation energies of CoSb, Co₂P, Zr₂Co, HfCo₂, FeGe, FeSi and Cr₃Si lay about 0.1 to 0.2 eV per atom above measured ones, but those of Pt's alloys with Cr or Fe (CrPt₃, FePt, FePt₃ and Fe₃Pt) lay about as far below."], "values": {"formation_energy_eV_per_atom": 0.046, "energy_above_hull_meV_per_atom": 212, "cohesive_energy_eV_per_atom": 4.65, "band_gap_eV": 0.0, "states_at_fermi_level_per_eV_per_atom": 0.63, "unenhanced_sommerfeld_coefficient_mJ_per_K2_per_mol_of_atoms": 1.48, "density_g_per_cm3": 13.5, "volume_Å3_per_atom": 12.15, "magnetic_order": "none", "formation_energy_with_spin_orbit_eV_per_atom": 0.049, "band_gap_with_spin_orbit_eV": 0.0, "states_at_fermi_level_with_spin_orbit_per_eV_per_atom": 0.67, "dimensions_of_bonding": 3, "is_polar": false, "nearest_neighbours_Å": {"Cr–Cr": 2.34, "Cr–Ir": 2.75}, "neighbours": {"Cr": "6 Cr at 2.34 Å and 6 Ir at 2.75 Å [icosahedron]", "Ir": "12 Cr at 2.75 Å and 4 Ir at 2.87 Å"}, "lowest_mixture_of_other_formulas": [{"formula": "CrIr", "space_group": "Pmma", "share_of_atoms": 0.667, "formation_energy_eV_per_atom": -0.249, "structure_is_by_analogy": true}, {"formula": "Cr", "share_of_atoms": 0.333}], "energy_above_that_mixture_meV_per_atom": 212}, "structure": {"origin_choice": 2, "cell": {"a": 6.631}, "sites": [["Cr", "16c", 0, 0, 0], ["Ir", "8b", 0.375, 0.375, 0.375]], "relaxed_in": "r²SCAN", "before_relaxation": {"source": "a calculated one from the Open Quantum Materials Database", "space_group": "Fd-3m", "origin_choice": 2, "cell": {"a": 6.656}, "sites": [["Cr", "16c", 0, 0, 0], ["Ir", "8b", 0.375, 0.375, 0.375]]}}, "notes_on_the_results": {"notes": ["The relaxed crystal is itself among the listed phases, one from OQMD.", "No lower state came from starting with parallel or opposed spins."]}, "run_times": {"relaxation_and_ground_state": ["The learned potential PET-OMat, first guess at the structure, which DFT may not use (6 atoms): 10 s on 4 vCPUs (AMD EPYC).", "r²SCAN single point, 14 runs: from 3 s (6 atoms, 5×5×5 k-mesh, spin-polarised) to 73 s (12 atoms, 432 k-points, spin-polarised, light settings) on 4 vCPUs, summing to 4.4 min.", "r²SCAN single point (12 atoms, 432 k-points, spin-polarised, light settings): 15 s on 16 vCPUs (AMD EPYC).", "r²SCAN relaxation, 4 runs (6 atoms): from 4 s (8×8×8 k-mesh, 4 steps) to 40 s (432 k-points, spin-polarised, 8 steps) on 4 vCPUs, summing to 82 s.", "r²SCAN single point (12 atoms, 256 k-points, spin-polarised, light settings): 24 s on 16 vCPUs (AMD EPYC).", "r²SCAN single point with band energies (6 atoms, 9×9×9 k-mesh, bands at 108 k-points): 25 s on 4 vCPUs (AMD EPYC 7R43).", "r²SCAN single point with density of states (6 atoms, 6×6×6 k-mesh, 12×12×12 k-mesh for the density of states): 5 s on 4 vCPUs (Intel Xeon 6975P-C).", "r²SCAN+SOC single point with density of states (6 atoms, 6×6×6 k-mesh, 12×12×12 k-mesh for the density of states): 25 s on 4 vCPUs (Intel Xeon Platinum 8259CL).", "Together these used 38 vCPU-minutes."]}}